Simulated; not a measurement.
{"formula": "YRhSi", "space_group": "Pnma", "property": "orbital make-up of the electronic states", "method": {"name": "r²SCAN, with Löwdin's projections of the states", "program": "our DFT code", "known_error": "In our tests on 61 crystals, our DFT code and VASP agreed within 0.05 eV on a centre and 1 point on a share nine times in ten, but another choice of orbitals often changes a share by 10 to 60% of itself, and typically moves a centre by 0.1 eV, or by 0.3 for an early metal's d and 0.7 for a metal's p."}, "notes": ["Our DFT code projects the states on free atoms' orbitals, made orthogonal by Löwdin's method, and our own script averages over energy, so counts and shares are approximate.", "A shell's centre is the mean energy of the middle 80% of its filled states, over all its element's atoms, and its marks are the means around their 10% and 90% points. Its count includes its share of the bonds, so a formally empty shell has one too.", "Energies are from the Fermi level, and states are counted down to −12 eV, or −17 for Y 4d and Si 3p. A shell may have gaps between its marks, so its centre is a mean and needn't be a level. Weight in a distant band can pull a mark far out, and the centre too.", "Densities of states are of both spins, and are converged to about 5%, except beside narrow peaks and in dips. Those at the Fermi level are averaged over about 0.1 eV, so beside a steep edge they take in its tail.", "The rest of the states lies in shells that aren't named, such as most elements' outer s, or in no orbital, as between the atoms. Most metals' empty p shells aren't projected on, so their neighbours' counts and shares take in part of that weight.", "The d shell of Y is wide enough to take in part of the neighbours' states, so its weight in the filled states and at the Fermi level can be too high."], "structure": {"cell": {"a": 6.895, "b": 4.229, "c": 7.399}, "sites": [["Y", "4c", -0.0001, 0.25, 0.1907], ["Rh", "4c", 0.3477, 0.25, 0.9317], ["Si", "4c", 0.2025, 0.25, 0.6027]], "relaxed_in": "r²SCAN", "starting_structure": "a calculated one from the Materials Project"}, "values": {"filled_shells": {"Y 4d": {"electrons_per_atom": 2.1, "centre_eV": -2.58, "lower_mark_eV": -7.0, "upper_mark_eV": -0.4}, "Rh 4d": {"electrons_per_atom": 8.3, "centre_eV": -2.95, "lower_mark_eV": -4.6, "upper_mark_eV": -1.3}, "Si 3p": {"electrons_per_atom": 2.9, "centre_eV": -3.2, "lower_mark_eV": -5.0, "upper_mark_eV": -0.7}}, "states_at_the_fermi_level_per_eV_per_atom": 0.42, "mean_states_per_eV_per_atom_in_ranges_from_the_fermi_level": {"−1.5 to 0 eV": 0.58, "−0.3 to 0 eV": 0.52, "0 to 0.3 eV": 0.45, "0 to 1.5 eV": 0.51}, "shares_at_the_fermi_level_percent": {"Y 4d": 36, "Rh 4d": 29, "Si 3p": 25, "the rest": 9}, "states_at_the_fermi_level_per_eV_per_atom_of_its_element": {"Y 4d": 0.46, "Rh 4d": 0.37, "Si 3p": 0.31}}, "ground_state": {"method": "r²SCAN", "program": "our DFT code", "energy_above_hull_meV_per_atom": 0, "magnetic_order": "none"}, "notes_on_the_results": {"notes": ["Within 1.5 eV of the Fermi level the density of states, per eV and atom and averaged over about 0.1 eV, is highest (0.83) at −0.85 eV. Within 1.5 eV of the Fermi level it is lowest (0.38) at +1.30 eV."]}, "run_times": {"this_property": ["Our DFT code, r²SCAN single point with density of states (12 atoms, 225 k-points, 1,440-point k-mesh for the density of states): 17 s on 16 vCPUs (AMD EPYC)."]}}